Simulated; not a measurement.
{"formula": "ErCo5P3", "space_group": "Pnma", "property": "orbital make-up of the electronic states", "method": {"name": "r²SCAN, with Löwdin's projections of the states", "program": "our DFT code", "known_error": "In our tests on 61 crystals, our DFT code and VASP agreed within 0.05 eV on a centre and 1 point on a share nine times in ten, but another choice of orbitals often changes a share by 10 to 60% of itself, and typically moves a centre by 0.1 eV, or by 0.3 for an early metal's d and 0.7 for a metal's p."}, "notes": ["Our DFT code projects the states on free atoms' orbitals, made orthogonal by Löwdin's method, and our own script averages over energy, so counts and shares are approximate.", "A shell's centre is the mean energy of the middle 80% of its filled states, over all its element's atoms, and its marks are the means around their 10% and 90% points. Its count includes its share of the bonds, so a formally empty shell has one too.", "Energies are from the Fermi level, and states are counted down to −12 eV, or −17 for Er 5d and P 3p. A shell may have gaps between its marks, so its centre is a mean and needn't be a level. Weight in a distant band can pull a mark far out, and the centre too.", "Densities of states are of both spins, and are converged to about 5%, except beside narrow peaks and in dips. Those at the Fermi level are averaged over about 0.1 eV, so beside a steep edge they take in its tail.", "The rest of the states lies in shells that aren't named, such as most elements' outer s, or in no orbital, as between the atoms. Most metals' empty p shells aren't projected on, so their neighbours' counts and shares take in part of that weight.", "The d shell of Er is wide enough to take in part of the neighbours' states, so its weight in the filled states and at the Fermi level can be too high.", "The remaining notes are on the crystal's structure and ground state.", "Er is calculated as trivalent, with its 4f electrons held in the core, so their moment and levels are left out. Its PAW file is pslibrary's, regenerated with an added f projector that was set by agreement with VASP.", "r²SCAN can give a metal moments that are too large, or that the real one lacks, and can choose the wrong order."], "caution": "The crystal's structure or ground state is in some doubt; see the notes after the results.", "values": {"filled_shells": {"Er 5d": {"electrons_per_atom": 2.5, "centre_eV": null, "lower_mark_eV": null, "upper_mark_eV": -0.7}, "Co 3d": {"electrons_per_atom": 7.9, "centre_eV": -2.16, "lower_mark_eV": -4.7, "upper_mark_eV": -0.7}, "P 3p": {"electrons_per_atom": 3.7, "centre_eV": -5.33, "lower_mark_eV": -7.2, "upper_mark_eV": -2.6}}, "states_at_the_fermi_level_per_eV_per_atom": 0.38, "mean_states_per_eV_per_atom_in_ranges_from_the_fermi_level": {"−1.5 to 0 eV": 1.17, "−0.3 to 0 eV": 0.47, "0 to 0.3 eV": 0.24, "0 to 1.5 eV": 0.5}, "shares_at_the_fermi_level_percent": {"Co 3d": 76, "P 3p": 11, "Er 5d": 8, "the rest": 6}, "states_at_the_fermi_level_per_eV_per_atom_of_its_element": {"Er 5d": 0.26, "Co 3d": 0.52, "P 3p": 0.13}}, "structure": {"cell": {"a": 11.619, "b": 3.635, "c": 10.151}, "sites": [["Er", "4c", 0.202, 0.25, 0.0816], ["Co", "4c", 0.1757, 0.25, 0.7791], ["Co", "4c", 0.198, 0.25, 0.3829], ["Co", "4c", 0.4324, 0.25, 0.967], ["Co", "4c", 0.4872, 0.25, 0.5931], ["Co", "4c", 0.4921, 0.25, 0.2133], ["P", "4c", 0.1134, 0.25, 0.5808], ["P", "4c", 0.3673, 0.25, 0.7702], ["P", "4c", 0.3915, 0.25, 0.398]], "relaxed_in": "r²SCAN", "starting_structure": "a calculated one from the Materials Project"}, "ground_state": {"method": "r²SCAN", "program": "our DFT code", "energy_above_hull_meV_per_atom": 0, "magnetic_order_without_4f_moments": "antiferromagnetic", "kind_of_order_is_decided_in_this_method": false}, "notes_on_the_results": {"notes": ["Part of Er 5d lies far down, among the s bands, which pull its lower mark down to −10.4 eV, and can pull its centre too, which comes out at −3.76 eV, so neither is given as a value.", "Within 1.5 eV of the Fermi level the density of states, per eV and atom and averaged over about 0.1 eV, is highest (1.71) at −1.20 eV. Within 1.5 eV of the Fermi level it is lowest (0.17) at +0.30 eV.", "The remaining notes are on the crystal's structure and ground state.", "The magnetic order is undecided, since the lowest states are too close to rank with confidence."]}, "run_times": {"this_property": ["Our DFT code, r²SCAN single point with density of states (36 atoms, 120 k-points, 756-point k-mesh for the density of states, spin-polarised): 33 min on 16 vCPUs (Intel Xeon)."]}}